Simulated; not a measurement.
{"material": "amorphous SiO₂/largely crystalline HfO₂ with an oxide layer of 75% Sn and 25% Mg", "family": "dipole layers between amorphous silica and largely crystalline hafnia", "design": {"dopant": "Sn", "codopant": "Mg", "share": 25}, "added_cations_1e14_per_cm2": {"Mg": 1.81, "Sn": 5.44}, "method": "Learned potentials made this structure. NEP89 quenched the two films, and PET-MAD relaxed them, and then, with every mass set to 25 u, melted the middle of the stack at 5000 K, held it at 3200 K for 4.5 ps, cooled it to 1400 K in 9 ps and then to 100 K, and relaxed it. r²SCAN at 500 eV (PAW, Γ point, dipole correction) then relaxed it for up to 12 steps, towards 0.12 eV/Å. Atoms tagged 0 stayed where the potentials put them, and those tagged 2 moved as one body. The undoped stacks' and crystalline oxides' values were calculated beforehand in the DFT code, with the same PAW files. A threshold shift is the vacuum step of a blank, which is the same stack with a layer of HfO₂, less this stack's.", "check_against_measurements": "This method missed its check: for six elements, differences between mean shifts were 0.32 V off, where 0.25 was allowed and predicting no change gives 0.44. That supports a large change's direction, and not its size. The other quantities are unchecked. No measured shift was compared for Sn.", "limits": "There is no silicon channel, gate metal or fixed charge, and the layer was put at the interface by hand. The potentials have no explicit long-range electrostatics. PET-MAD's energies favour large dipoles more than r²SCAN's do, so it probably exaggerates differences between layers. The slab's free faces can set its gap. The melt's height is fixed by an assumed volume for each oxide, which the added thickness mostly repeats.", "note": "This is one small glass. Its step scatters from glass to glass by 0.6 to 1.2 V, depending on the layer, so only the mean of many is a prediction. A state's shares are as the DFT code divides it among the atoms, and another division would give other shares.", "zero_of_the_shifts": "The blank only adds HfO₂ to HfO₂, which should shift nothing, yet its vacuum step lies 0.26 ± 0.05 V from that of the stack with no layer, for an unknown cause. So the zero of these shifts is unsure by about that much, and those from the blank were mostly more negative than the measured ones. This layer's mean shift is negative from the blank and positive from the stack with no layer, so the calculation doesn't show which way it moves a threshold.", "threshold_shift_of_all_cells_V": {"mean": -0.098, "standard_error": 0.077, "cells": 116, "mean_from_the_stack_with_no_layer": 0.179}, "r2SCAN": {"vacuum_step_hafnia_less_silica_eV": 0.841, "slab_gap_eV": 1.938, "highest_filled_state_shares": {"O": 0.95, "Si": 0.0, "Hf": 0.05, "Sn": 0.0, "Mg": 0.0}, "lowest_empty_state_shares": {"O": 0.58, "Si": 0.01, "Hf": 0.07, "Sn": 0.32, "Mg": 0.02}, "threshold_shift_V": -2.632, "largest_force_left_eV_per_angstrom": 1.327, "dopants": {"Mg": {"effective_coordination_number": 3.65, "oxygen_bond_angstrom": 1.997, "share_of_its_oxygens_on_Si": 0.62, "share_of_its_oxygens_on_Hf": 0.38}, "Sn": {"effective_coordination_number": 4.9, "oxygen_bond_angstrom": 2.02, "share_of_its_oxygens_on_Si": 0.29, "share_of_its_oxygens_on_Hf": 0.64}}, "Si_O_Si_bridges": 42, "oxygens_on_one_Si": 11, "O_O_bonds": 0}, "structure_from_the_learned_potentials": {"cell_angstrom": [10.5, 10.5, 29.0], "elements": "O O Si O Si O Si O O O O Si O Si O O Si O O O O O O Si O O O O Si O O O Si Si Si O O Si O O Si O Si O O Si Si O O Si O Si Si O Si Si O O O O O O O O O O O Si O O Si Si Hf O O Hf O Hf Hf O O O O O O Hf O Hf O O O O O Hf Hf O Hf Hf O O Hf Hf O O Hf Hf Hf O O Hf O Hf O O O O O O Hf Hf O O O Hf O Hf O O O O O O O O O O O O Hf O O O Hf Hf Sn O O O Sn Sn O O Sn O O Sn O O O Sn Mg Mg O O O O", "tags": "1110001100010010101011111100111101111010010011000101000010111001101101012222221122122222112122221221112112112121112222121212112111211111211211211111111111111111111111", "positions_angstrom": [[7.635, 2.734, 10.443], [2.127, 5.732, 12.312], [1.994, 4.388, 11.449], [10.055, 2.446, 9.043], [4.059, 4.326, 6.093], [10.076, 6.903, 7.885], [3.345, 6.534, 13.064], [9.254, 1.413, 12.396], [9.13, 8.247, 6.006], [6.52, 6.773, 7.848], [8.006, 0.011, 5.938], [4.664, 9.318, 10.619], [5.602, 4.932, 6.027], [1.937, 6.441, 5.785], [1.455, 7.053, 9.708], [5.473, 0.71, 6.676], [5.961, 5.44, 11.958], [7.048, 4.171, 8.08], [2.833, 8.064, 13.012], [9.766, 10.467, 7.791], [9.152, 0.224, 10.167], [5.611, 8.127, 10.004], [5.048, 0.097, 9.664], [4.184, 1.411, 9.304], [5.267, 2.576, 9.007], [9.797, 6.973, 11.647], [3.003, 5.303, 5.247], [2.064, 6.485, 7.411], [10.095, 0.387, 11.481], [5.891, 4.753, 13.423], [0.859, 4.474, 8.395], [3.372, 6.001, 14.591], [3.913, 1.186, 6.52], [8.631, 6.416, 10.69], [6.492, 3.505, 9.522], [7.838, 9.277, 12.352], [0.504, 4.046, 10.964], [9.46, 9.825, 6.301], [5.822, 4.562, 10.579], [7.665, 1.368, 8.133], [1.809, 9.397, 6.043], [8.161, 7.579, 9.653], [6.841, 5.403, 7.025], [6.835, 9.361, 8.052], [0.07, 9.473, 12.152], [10.258, 3.989, 9.542], [6.793, 7.977, 8.907], [0.389, 10.054, 5.518], [3.007, 0.001, 5.81], [6.671, 10.246, 12.882], [3.948, 2.685, 5.801], [2.367, 4.992, 8.583], [1.074, 7.456, 8.246], [0.328, 6.162, 5.48], [9.141, 1.09, 8.808], [9.542, 6.713, 6.358], [6.65, 10.241, 14.498], [3.537, 4.511, 7.574], [5.198, 9.663, 12.244], [6.703, 1.304, 12.387], [9.059, 5.081, 9.79], [3.166, 1.264, 7.965], [1.465, 8.93, 7.606], [2.88, 4.653, 10.064], [3.125, 9.091, 10.603], [2.218, 7.992, 5.281], [0.924, 1.189, 11.035], [7.941, 2.319, 12.045], [8.254, 5.712, 6.245], [3.348, 1.773, 10.598], [6.946, 0.243, 7.182], [2.301, 1.561, 11.798], [9.842, 8.736, 23.315], [2.838, 2.239, 21.746], [8.087, 4.643, 23.742], [8.09, 0.829, 22.227], [9.836, 2.241, 21.744], [4.589, 0.829, 22.23], [5.741, 1.431, 15.839], [8.718, 8.937, 19.228], [2.838, 7.487, 21.73], [1.09, 9.881, 23.747], [6.636, 4.331, 18.933], [8.093, 9.885, 23.748], [9.84, 4.959, 21.927], [6.34, 8.738, 23.319], [6.338, 10.214, 21.938], [1.091, 6.074, 22.21], [1.234, 4.745, 16.343], [0.3, 7.29, 14.21], [4.586, 9.884, 23.753], [2.952, 0.607, 18.054], [9.845, 7.487, 21.727], [2.84, 3.492, 23.328], [6.339, 3.495, 23.323], [8.088, 2.199, 23.699], [2.587, 1.939, 19.581], [9.838, 3.493, 23.326], [9.841, 10.213, 21.932], [5.823, 2.003, 18.0], [4.877, 10.371, 18.555], [7.926, 5.433, 17.68], [4.591, 2.197, 23.703], [4.381, 1.044, 20.116], [6.707, 8.61, 15.911], [1.09, 0.828, 22.226], [1.889, 4.944, 18.385], [0.985, 5.961, 19.856], [1.09, 7.438, 23.686], [9.956, 7.421, 19.547], [1.09, 4.637, 23.744], [3.55, 7.361, 16.313], [3.441, 3.767, 19.094], [6.429, 4.852, 16.39], [6.34, 4.96, 21.922], [8.092, 7.445, 23.681], [6.335, 2.24, 21.743], [2.842, 4.957, 21.93], [5.012, 4.062, 17.785], [8.09, 6.078, 22.208], [7.301, 2.414, 15.247], [4.591, 4.641, 23.744], [8.216, 1.007, 20.172], [2.839, 8.736, 23.318], [3.845, 8.661, 17.839], [9.78, 0.07, 19.128], [1.085, 2.194, 23.7], [4.765, 6.175, 20.0], [9.655, 6.591, 17.675], [3.637, 5.514, 17.223], [6.342, 7.49, 21.729], [4.978, 8.166, 15.056], [0.958, 0.912, 20.116], [8.846, 5.204, 15.655], [8.687, 1.287, 17.796], [1.606, 7.287, 17.002], [4.593, 7.444, 23.681], [0.343, 0.26, 17.303], [7.574, 2.454, 18.994], [2.84, 10.212, 21.934], [1.153, 3.074, 18.425], [0.775, 8.898, 19.113], [4.59, 6.076, 22.209], [1.828, 9.489, 17.48], [9.311, 8.185, 13.199], [6.705, 7.287, 17.547], [4.647, 6.403, 12.101], [8.283, 8.013, 14.917], [3.578, 9.697, 13.939], [7.394, 4.247, 14.615], [2.478, 0.446, 12.888], [7.373, 6.214, 11.725], [6.261, 7.35, 19.628], [5.876, 9.219, 19.654], [8.2, 3.673, 12.855], [0.075, 6.347, 15.886], [2.513, 9.101, 15.553], [4.27, 0.794, 14.771], [2.368, 3.12, 12.404], [10.214, 2.44, 16.842], [3.033, 4.298, 15.466], [1.585, 8.199, 11.356], [4.384, 3.065, 16.133], [8.939, 3.747, 18.135], [6.161, 10.238, 16.964], [8.076, 6.369, 19.86]]}, "structure_after_r2SCAN": {"cell_angstrom": [10.5, 10.5, 29.0], "elements": "O O Si O Si O Si O O O O Si O Si O O Si O O O O O O Si O O O O Si O O O Si Si Si O O Si O O Si O Si O O Si Si O O Si O Si Si O Si Si O O O O O O O O O O O Si O O Si Si Hf O O Hf O Hf Hf O O O O O O Hf O Hf O O O O O Hf Hf O Hf Hf O O Hf Hf O O Hf Hf Hf O O Hf O Hf O O O O O O Hf Hf O O O Hf O Hf O O O O O O O O O O O O Hf O O O Hf Hf Sn O O O Sn Sn O O Sn O O Sn O O O Sn Mg Mg O O O O", "tags": "1110001100010010101011111100111101111010010011000101000010111001101101012222221122122222112122221221112112112121112222121212112111211111211211211111111111111111111111", "positions_angstrom": [[7.642, 2.714, 10.364], [2.029, 5.784, 12.233], [1.963, 4.416, 11.407], [10.055, 2.446, 9.043], [4.059, 4.326, 6.093], [10.076, 6.903, 7.885], [3.266, 6.534, 12.988], [9.222, 1.408, 12.393], [9.13, 8.247, 6.006], [6.52, 6.773, 7.848], [8.006, 0.011, 5.938], [4.629, 9.328, 10.546], [5.602, 4.932, 6.027], [1.937, 6.441, 5.785], [1.429, 7.079, 9.714], [5.473, 0.71, 6.676], [5.916, 5.415, 11.904], [7.048, 4.171, 8.08], [2.818, 8.084, 12.893], [9.766, 10.467, 7.791], [9.219, 0.227, 10.17], [5.568, 8.12, 9.959], [5.064, 0.114, 9.631], [4.185, 1.419, 9.283], [5.258, 2.575, 8.948], [9.758, 6.936, 11.651], [3.003, 5.303, 5.247], [2.064, 6.485, 7.411], [10.112, 0.392, 11.517], [5.903, 4.712, 13.356], [0.844, 4.471, 8.368], [3.227, 6.022, 14.516], [3.913, 1.186, 6.52], [8.6, 6.403, 10.667], [6.479, 3.491, 9.481], [7.864, 9.306, 12.298], [0.485, 4.02, 10.942], [9.46, 9.825, 6.301], [5.796, 4.53, 10.537], [7.665, 1.368, 8.133], [1.809, 9.397, 6.043], [8.162, 7.597, 9.651], [6.841, 5.403, 7.025], [6.835, 9.361, 8.052], [0.081, 9.476, 12.204], [10.243, 3.994, 9.518], [6.793, 7.977, 8.907], [0.389, 10.054, 5.518], [3.007, 0.001, 5.81], [6.641, 10.244, 12.72], [3.948, 2.685, 5.801], [2.352, 4.991, 8.548], [1.074, 7.456, 8.246], [0.328, 6.162, 5.48], [9.141, 1.09, 8.808], [9.542, 6.713, 6.358], [6.453, 10.266, 14.33], [3.537, 4.511, 7.574], [5.174, 9.643, 12.153], [6.673, 1.307, 12.254], [9.045, 5.084, 9.766], [3.166, 1.264, 7.965], [1.465, 8.93, 7.606], [2.852, 4.673, 10.033], [3.08, 9.178, 10.524], [2.218, 7.992, 5.281], [0.972, 1.18, 11.165], [7.934, 2.316, 11.957], [8.254, 5.712, 6.245], [3.352, 1.808, 10.568], [6.946, 0.243, 7.182], [2.376, 1.62, 11.824], [9.932, 8.914, 23.093], [2.928, 2.416, 21.524], [8.177, 4.82, 23.52], [8.18, 1.006, 22.005], [9.926, 2.418, 21.521], [4.679, 1.006, 22.008], [5.797, 1.38, 15.663], [8.896, 9.211, 19.273], [2.928, 7.664, 21.508], [1.18, 10.058, 23.525], [6.749, 4.494, 18.704], [8.183, 10.062, 23.526], [9.93, 5.137, 21.705], [6.43, 8.915, 23.097], [6.428, 10.391, 21.716], [1.181, 6.252, 21.988], [1.222, 4.275, 16.045], [0.272, 7.259, 14.229], [4.676, 10.062, 23.53], [3.255, 1.01, 17.885], [9.935, 7.664, 21.505], [2.93, 3.67, 23.106], [6.429, 3.673, 23.101], [8.177, 2.376, 23.477], [2.844, 2.17, 19.473], [9.928, 3.671, 23.103], [9.931, 10.391, 21.709], [6.124, 2.061, 17.722], [5.033, 10.499, 18.375], [8.0, 5.632, 17.467], [4.681, 2.374, 23.481], [4.593, 1.194, 19.923], [6.621, 8.622, 15.742], [1.18, 1.005, 22.003], [2.541, 5.432, 18.672], [1.203, 6.415, 19.778], [1.179, 7.616, 23.464], [10.045, 7.649, 19.248], [1.18, 4.814, 23.521], [3.48, 7.422, 16.245], [3.9, 3.835, 18.965], [6.607, 4.918, 16.146], [6.43, 5.138, 21.7], [8.182, 7.622, 23.459], [6.425, 2.417, 21.521], [2.931, 5.135, 21.707], [5.236, 4.011, 17.443], [8.18, 6.255, 21.986], [7.33, 2.352, 14.989], [4.681, 4.819, 23.522], [8.293, 1.148, 19.929], [2.929, 8.913, 23.096], [3.802, 8.942, 17.544], [9.941, 0.331, 18.945], [1.175, 2.371, 23.478], [4.58, 6.372, 19.757], [9.64, 6.865, 17.369], [3.96, 5.54, 17.003], [6.432, 7.668, 21.507], [4.879, 8.134, 14.904], [1.115, 1.095, 19.802], [9.025, 5.047, 15.538], [9.106, 1.696, 17.651], [1.744, 6.611, 17.091], [4.683, 7.621, 23.459], [0.861, 1.206, 16.815], [7.736, 2.656, 18.854], [2.929, 10.389, 21.712], [1.411, 3.69, 18.693], [0.766, 9.256, 18.258], [4.68, 6.254, 21.986], [2.054, 10.179, 17.007], [9.302, 8.141, 13.169], [6.634, 7.323, 17.366], [4.582, 6.349, 12.058], [8.152, 7.962, 14.767], [3.582, 9.611, 13.932], [7.482, 4.209, 14.453], [2.747, 0.617, 12.982], [7.31, 6.224, 11.664], [6.245, 7.379, 19.462], [5.875, 9.241, 19.451], [8.237, 3.712, 12.681], [0.241, 6.137, 15.798], [2.222, 8.872, 15.407], [4.026, 0.354, 15.391], [2.412, 3.192, 12.386], [10.688, 3.014, 17.221], [3.081, 4.248, 15.309], [1.574, 8.248, 11.289], [4.54, 3.036, 15.808], [9.15, 4.068, 18.102], [6.444, 10.259, 16.854], [8.173, 6.577, 19.548]]}, "run_times": ["melt and quench of 2 cells with the learned potential PET-MAD, 64 runs (166 atoms): 2,126 to 6,181 s each on 4 vCPUs (AMD EPYC, Intel Xeon).", "r²SCAN relaxation, 127 runs (166 atoms): 137 to 1,280 s each on 16 vCPUs (AMD EPYC, Intel Xeon).", "HSE06 single point, 4 runs (166 atoms): 487 to 764 s each on 16 vCPUs (AMD EPYC, Intel Xeon)."]}